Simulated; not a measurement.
{"material": "amorphous SiO₂/largely crystalline HfO₂ with an oxide layer of 50% Dy and 50% Ra", "family": "dipole layers between amorphous silica and largely crystalline hafnia", "design": {"dopant": "Dy", "codopant": "Ra", "share": 50}, "added_cations_1e14_per_cm2": {"Dy": 3.63, "Ra": 3.63}, "method": "Learned potentials made this structure. NEP89 quenched the two films, and PET-MAD relaxed them, and then, with every mass set to 25 u, melted the middle of the stack at 5000 K, held it at 3200 K for 4.5 ps, cooled it to 1400 K in 9 ps and then to 100 K, and relaxed it. r²SCAN in our DFT code at 500 eV (PAW, Γ point, dipole correction) then relaxed it for up to 12 steps, towards 0.12 eV/Å. Atoms tagged 0 stayed where the potentials put them, and those tagged 2 moved as one body. The undoped stacks' and crystalline oxides' values were calculated beforehand in our DFT code, with the same PAW files. A threshold shift is the vacuum step of a blank, which is the same stack with a layer of HfO₂, less this stack's. The learned potential is poor for open 4f shells, so it melted Y in place of Dy, and only the DFT relaxation tells the two apart. There Dy is trivalent, with its 4f electrons held in the core, so their levels are left out of the gap.", "check_against_measurements": "This method missed its check: for six elements, differences between mean shifts were 0.32 V off, where 0.25 was allowed and predicting no change gives 0.44. That supports a large change's direction, and not its size. The other quantities are unchecked. Measured with Dy alone, in other stacks: about −0.25 V from a 1 nm cap, of which an unknown share reached the interface (Van Elshocht et al., Journal of Vacuum Science and Technology B 27, 209, 2009). No measured shift was compared for Ra.", "limits": "There is no silicon channel, gate metal or fixed charge, and the layer was put at the interface by hand. The potentials have no explicit long-range electrostatics. PET-MAD's energies favour large dipoles more than r²SCAN's do, so it probably exaggerates differences between layers. The slab's free faces can set its gap. The melt's height is fixed by an assumed volume for each oxide, which the added thickness mostly repeats.", "note": "This is one small glass. Its step scatters from glass to glass by 0.6 to 1.2 V, depending on the layer, so only the mean of many is a prediction. A state's shares are as our DFT code divides it among the atoms, and another division would give other shares.", "caution": "Some of these results are doubtful; see the notes after them.", "zero_of_the_shifts": "The blank only adds HfO₂ to HfO₂, which should shift nothing, yet its vacuum step lies 0.26 ± 0.05 V from that of the stack with no layer, for an unknown cause. So the zero of these shifts is unsure by about that much, and those from the blank were mostly more negative than the measured ones.", "threshold_shift_of_all_cells_V": {"mean": -0.805, "standard_error": 0.084, "cells": 126, "mean_from_the_stack_with_no_layer": -0.534}, "r2SCAN": {"vacuum_step_hafnia_less_silica_eV": 0.025, "slab_gap_eV": 3.445, "highest_filled_state_shares": {"O": 0.96, "Si": 0.0, "Hf": 0.04, "Ra": 0.0, "Dy": 0.0}, "lowest_empty_state_shares": {"O": 0.58, "Si": 0.05, "Hf": 0.1, "Ra": 0.19, "Dy": 0.09}, "threshold_shift_V": -1.584, "largest_force_left_eV_per_angstrom": 0.087, "dopants": {"Dy": {"effective_coordination_number": 5.13, "oxygen_bond_angstrom": 2.256, "share_of_its_oxygens_on_Si": 0.55, "share_of_its_oxygens_on_Hf": 0.55}, "Ra": {"effective_coordination_number": 6.79, "oxygen_bond_angstrom": 2.86, "share_of_its_oxygens_on_Si": 0.13, "share_of_its_oxygens_on_Hf": 0.87}}, "Si_O_Si_bridges": 44, "oxygens_on_one_Si": 8, "O_O_bonds": 0}, "structure_from_the_learned_potentials": {"cell_angstrom": [10.5, 10.5, 30.0], "elements": "O O Si O O O O Si Si O O Si O O O Si O O Si Si Si O O Si O O O Si O O Si Si O O O O O Si Si O O O Si Si O O Si O O Si O O O O O O O O O Si O Si Si O O O O Si Si O O Si O Hf O Hf O Hf Hf O O Hf Hf O O O O Hf O O O O O O O Hf O Hf O Hf O Hf O O Hf O O Hf O O O Hf O Hf O O O O O Hf O O O Hf O O O O Hf Hf O Hf Hf Hf O O O Hf O O O O O Hf O Ra Dy Dy Ra Dy O O Dy O O O Ra O O Ra O O", "tags": "011101000101001110010010000011001100010010101110111010100001101011110111112211121121222211222112111112122111222222221111121112121221121222211222111111111111111111", "positions_angstrom": [[2.293, 9.936, 7.382], [10.151, 0.914, 12.117], [6.45, 9.0, 11.474], [1.024, 6.234, 12.638], [10.026, 10.475, 7.588], [9.057, 7.718, 14.634], [7.614, 9.796, 6.279], [3.198, 8.731, 6.788], [0.568, 2.601, 8.856], [4.464, 4.323, 13.317], [9.346, 1.275, 5.491], [3.932, 0.163, 11.804], [1.461, 1.271, 8.863], [9.196, 4.045, 5.622], [5.395, 5.631, 10.992], [6.53, 6.226, 9.98], [6.809, 10.448, 10.804], [6.15, 9.936, 8.434], [1.002, 10.329, 8.282], [8.026, 4.636, 11.928], [3.392, 6.002, 7.664], [3.493, 7.612, 7.941], [6.64, 3.751, 12.248], [0.441, 7.893, 5.988], [5.853, 1.203, 6.473], [0.282, 7.858, 7.629], [1.754, 5.787, 7.731], [6.083, 5.442, 6.93], [8.179, 5.862, 12.997], [4.344, 0.466, 10.256], [0.398, 6.431, 8.44], [9.341, 2.633, 6.411], [7.854, 5.34, 10.461], [4.236, 3.296, 10.794], [2.081, 8.043, 5.716], [0.166, 2.857, 7.313], [4.703, 9.292, 6.306], [3.112, 4.162, 9.947], [6.062, 10.117, 6.818], [10.09, 9.16, 5.407], [2.823, 5.281, 11.064], [6.029, 2.026, 8.933], [2.48, 6.502, 12.018], [9.2, 10.286, 6.182], [0.891, 9.413, 9.592], [1.706, 3.644, 9.407], [0.759, 10.284, 12.485], [9.614, 5.577, 7.844], [1.224, 2.828, 12.655], [5.078, 4.256, 11.823], [10.086, 2.62, 10.156], [6.267, 6.156, 8.373], [2.448, 7.826, 11.046], [4.55, 5.86, 6.463], [4.293, 1.173, 12.978], [10.116, 6.56, 5.476], [7.469, 5.895, 6.157], [5.995, 3.833, 6.934], [8.076, 2.392, 7.391], [5.835, 0.535, 9.594], [4.915, 9.267, 12.134], [9.087, 5.544, 6.267], [10.402, 2.54, 11.793], [3.85, 4.76, 8.634], [0.19, 8.816, 11.921], [2.29, 10.484, 11.912], [6.585, 7.8, 10.397], [0.947, 8.199, 10.594], [6.465, 2.39, 7.416], [9.189, 3.569, 12.3], [0.293, 6.825, 9.988], [7.78, 7.289, 13.724], [9.966, 2.857, 18.231], [8.118, 9.556, 19.923], [4.57, 0.609, 22.584], [8.062, 1.871, 24.163], [0.766, 10.316, 18.282], [0.884, 3.831, 19.706], [3.977, 3.338, 17.246], [6.308, 3.022, 24.592], [4.498, 4.822, 18.508], [4.878, 0.336, 16.942], [9.808, 4.457, 23.061], [5.792, 2.216, 17.835], [4.57, 5.859, 22.578], [9.815, 0.58, 24.537], [1.059, 0.614, 22.579], [4.564, 7.118, 24.16], [4.23, 7.14, 15.955], [0.882, 5.773, 18.994], [9.818, 8.272, 24.59], [8.066, 8.587, 22.777], [4.567, 8.586, 22.772], [8.053, 0.506, 18.501], [7.815, 4.556, 18.67], [4.563, 1.871, 24.163], [8.324, 7.571, 19.609], [4.534, 5.426, 20.364], [7.422, 8.585, 12.718], [3.568, 5.599, 14.892], [2.017, 3.61, 18.021], [1.06, 1.872, 24.162], [3.237, 1.407, 17.697], [1.059, 3.338, 22.77], [1.062, 7.122, 24.157], [4.562, 1.982, 15.553], [1.272, 1.854, 19.935], [7.795, 2.596, 18.017], [6.319, 0.581, 24.535], [4.562, 3.333, 22.768], [2.812, 5.829, 24.522], [9.815, 9.709, 23.064], [8.058, 5.864, 22.58], [2.811, 4.452, 23.058], [8.06, 3.337, 22.772], [1.054, 5.862, 22.577], [6.379, 9.624, 20.871], [2.568, 4.626, 20.852], [5.751, 7.007, 19.976], [1.36, 6.683, 20.63], [2.941, 9.76, 20.905], [2.812, 8.269, 24.588], [5.19, 4.583, 15.909], [1.235, 1.653, 17.724], [9.789, 4.735, 20.855], [6.313, 5.829, 24.536], [3.268, 7.133, 20.22], [6.312, 8.271, 24.593], [4.648, 8.744, 20.288], [6.318, 9.704, 23.066], [8.07, 0.614, 22.581], [1.096, 10.374, 20.347], [8.0, 5.679, 20.355], [6.311, 4.456, 23.062], [1.661, 6.439, 15.464], [9.81, 3.023, 24.59], [2.812, 0.58, 24.53], [8.064, 7.119, 24.164], [2.811, 3.021, 24.588], [0.849, 8.363, 19.926], [9.703, 10.03, 20.953], [1.065, 8.589, 22.766], [9.809, 5.83, 24.532], [2.816, 9.705, 23.063], [2.708, 3.848, 15.49], [2.241, 8.103, 17.514], [6.06, 3.113, 14.655], [4.888, 8.717, 14.516], [6.446, 6.586, 17.256], [2.585, 1.89, 14.329], [3.548, 9.912, 15.741], [0.788, 1.781, 15.787], [0.641, 7.707, 14.06], [4.729, 9.372, 18.427], [6.34, 4.629, 20.947], [6.283, 9.958, 15.751], [10.48, 4.354, 15.8], [7.914, 2.666, 16.029], [3.47, 6.901, 13.257], [8.932, 0.042, 15.722], [0.875, 9.971, 14.063], [6.46, 7.074, 14.572]]}, "structure_after_r2SCAN": {"cell_angstrom": [10.5, 10.5, 30.0], "elements": "O O Si O O O O Si Si O O Si O O O Si O O Si Si Si O O Si O O O Si O O Si Si O O O O O Si Si O O O Si Si O O Si O O Si O O O O O O O O O Si O Si Si O O O O Si Si O O Si O Hf O Hf O Hf Hf O O Hf Hf O O O O Hf O O O O O O O Hf O Hf O Hf O Hf O O Hf O O Hf O O O Hf O Hf O O O O O Hf O O O Hf O O O O Hf Hf O Hf Hf Hf O O O Hf O O O O O Hf O Ra Dy Dy Ra Dy O O Dy O O O Ra O O Ra O O", "tags": "011101000101001110010010000011001100010010101110111010100001101011110111112211121121222211222112111112122111222222221111121112121221121222211222111111111111111111", "positions_angstrom": [[2.293, 9.936, 7.382], [9.947, 0.892, 11.96], [6.306, 9.017, 11.471], [0.86, 6.306, 12.51], [10.026, 10.475, 7.588], [8.786, 7.759, 14.678], [7.614, 9.796, 6.279], [3.198, 8.731, 6.788], [0.568, 2.601, 8.856], [4.299, 4.458, 13.27], [9.346, 1.275, 5.491], [3.765, 0.183, 11.741], [1.461, 1.271, 8.863], [9.196, 4.045, 5.622], [5.304, 5.688, 10.962], [6.474, 6.263, 9.988], [6.707, 10.469, 10.827], [6.15, 9.936, 8.434], [1.002, 10.329, 8.282], [7.917, 4.668, 11.951], [3.392, 6.002, 7.664], [3.493, 7.612, 7.941], [6.516, 3.807, 12.263], [0.441, 7.893, 5.988], [5.853, 1.203, 6.473], [0.282, 7.858, 7.629], [1.754, 5.787, 7.731], [6.083, 5.442, 6.93], [8.03, 5.9, 13.019], [4.259, 0.493, 10.201], [0.398, 6.431, 8.44], [9.341, 2.633, 6.411], [7.776, 5.37, 10.476], [4.191, 3.332, 10.792], [2.081, 8.043, 5.716], [0.166, 2.857, 7.313], [4.703, 9.292, 6.306], [3.076, 4.179, 9.943], [6.062, 10.117, 6.818], [10.09, 9.16, 5.407], [2.727, 5.313, 11.015], [6.029, 2.026, 8.933], [2.34, 6.541, 11.951], [9.2, 10.286, 6.182], [0.809, 9.413, 9.558], [1.696, 3.65, 9.369], [0.59, 10.316, 12.379], [9.614, 5.577, 7.844], [1.088, 2.691, 12.623], [4.98, 4.335, 11.824], [10.034, 2.653, 10.096], [6.267, 6.156, 8.373], [2.35, 7.838, 10.948], [4.55, 5.86, 6.463], [4.057, 1.162, 12.948], [10.116, 6.56, 5.476], [7.469, 5.895, 6.157], [5.995, 3.833, 6.934], [8.076, 2.392, 7.391], [5.776, 0.541, 9.595], [4.753, 9.28, 12.057], [9.087, 5.544, 6.267], [10.267, 2.518, 11.748], [3.85, 4.76, 8.634], [0.024, 8.827, 11.839], [2.124, 10.448, 11.785], [6.495, 7.844, 10.364], [0.834, 8.204, 10.564], [6.465, 2.39, 7.416], [9.076, 3.582, 12.24], [0.185, 6.829, 9.96], [7.527, 7.307, 13.755], [9.43, 2.96, 18.195], [7.439, 9.692, 19.875], [3.896, 0.815, 22.478], [7.388, 2.077, 24.057], [0.164, 10.39, 18.156], [0.25, 3.89, 19.583], [3.521, 3.409, 17.19], [5.634, 3.228, 24.486], [3.916, 4.94, 18.435], [4.474, 0.386, 16.866], [9.134, 4.663, 22.955], [5.27, 2.292, 17.832], [3.895, 6.065, 22.473], [9.141, 0.786, 24.431], [0.384, 0.82, 22.474], [3.89, 7.324, 24.054], [3.786, 7.253, 15.848], [0.274, 5.806, 18.773], [9.143, 8.478, 24.484], [7.391, 8.793, 22.671], [3.893, 8.792, 22.666], [7.472, 0.595, 18.441], [7.214, 4.654, 18.637], [3.889, 2.077, 24.057], [7.662, 7.732, 19.491], [3.874, 5.565, 20.269], [7.249, 8.592, 12.719], [3.207, 5.638, 14.845], [1.515, 3.645, 17.968], [0.385, 2.078, 24.056], [2.732, 1.451, 17.477], [0.385, 3.544, 22.664], [0.387, 7.328, 24.051], [4.272, 2.029, 15.502], [0.723, 1.914, 19.826], [7.273, 2.702, 17.982], [5.644, 0.787, 24.429], [3.888, 3.539, 22.662], [2.137, 6.035, 24.416], [9.141, 9.915, 22.958], [7.384, 6.07, 22.474], [2.136, 4.658, 22.952], [7.385, 3.543, 22.666], [0.379, 6.068, 22.471], [5.686, 9.8, 20.784], [1.916, 4.78, 20.764], [5.121, 7.142, 19.954], [0.659, 6.728, 20.449], [2.277, 9.884, 20.797], [2.138, 8.475, 24.482], [4.771, 4.67, 15.914], [0.771, 1.702, 17.655], [9.193, 4.976, 20.747], [5.638, 6.035, 24.43], [2.593, 7.254, 20.069], [5.638, 8.477, 24.488], [3.983, 8.856, 20.218], [5.644, 9.91, 22.96], [7.396, 0.82, 22.476], [0.429, 10.44, 20.226], [7.325, 5.835, 20.269], [5.636, 4.662, 22.957], [1.318, 6.451, 15.325], [9.136, 3.229, 24.484], [2.138, 0.786, 24.424], [7.39, 7.325, 24.058], [2.137, 3.227, 24.482], [0.174, 8.432, 19.807], [9.044, 10.161, 20.859], [0.39, 8.795, 22.66], [9.134, 6.036, 24.426], [2.141, 9.911, 22.957], [2.356, 3.832, 15.409], [1.735, 8.174, 17.412], [5.717, 3.244, 14.664], [4.535, 8.744, 14.45], [5.904, 6.789, 17.253], [2.278, 1.674, 14.454], [3.168, 10.104, 15.518], [0.321, 1.775, 15.732], [0.33, 7.738, 13.956], [4.118, 9.45, 18.348], [5.678, 4.777, 20.867], [5.872, 9.867, 15.827], [10.161, 4.416, 15.856], [7.455, 2.766, 16.019], [3.277, 6.955, 13.206], [8.582, 0.06, 15.75], [0.676, 10.017, 13.957], [6.162, 7.076, 14.514]]}, "notes_on_the_results": {"known_limit": "Where our DFT code holds a lanthanide's 4f shell in the core, it uses pslibrary's PAW files with an added f projector. That projector was set by agreement with VASP, so a repeat in VASP isn't wholly independent. "}, "run_times": ["melt and quench of 2 cells with the learned potential PET-MAD, 64 runs (162 atoms): 3,016 to 5,166 s each on 4 vCPUs (AMD EPYC, Intel Xeon).", "r²SCAN relaxation in our DFT code, 126 runs (162 atoms): 286 to 3,027 s each on 16 vCPUs (AMD EPYC, Intel Xeon).", "HSE06 single point in our DFT code, 4 runs (162 atoms): 567 to 840 s each on 16 vCPUs (AMD EPYC)."]}